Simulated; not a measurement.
{"formula": "Rb6InP3S14", "space_group": "C2/c", "property": "point defect", "of": {"defect": "As on S's site", "site": ["S", "8f", 0.1257, 0.3921, 0.239]}, "method": {"name": "HSE06 supercell at one k-point, with the atoms held where r²SCAN+rVV10 left them after a search in PBEsol, and corrected for its size", "program": "VASP 6.6.1, with our DFT code for the band gap and the permittivities, and pydefect 0.10.1 for the correction"}, "notes": ["Only the nearest neighbours are listed, so longer bonds may be left out.", "The remaining notes are on the crystal's structure and ground state.", "The gap in r²SCAN+rVV10 is typically 20 to 30% too narrow, by our tests."], "caution": "Some of these results are doubtful; see the notes after them.", "structure": {"cell": {"a": 19.552, "b": 10.961, "c": 12.952, "beta": 107.24}, "sites": [["Rb", "8f", 0.0932, 0.118, 0.0877], ["Rb", "8f", 0.1171, 0.3183, 0.4891], ["Rb", "8f", 0.215, 0.1143, 0.852], ["In", "4e", 0, 0.632, 0.25], ["P", "4e", 0, 0.943, 0.25], ["P", "8f", 0.1938, 0.4678, 0.8294], ["S", "8f", 0.0435, 0.1756, 0.66], ["S", "8f", 0.0428, 0.4803, 0.1288], ["S", "8f", 0.075, 0.0473, 0.3519], ["S", "8f", 0.1257, 0.3921, 0.239], ["S", "8f", 0.1302, 0.3747, 0.9052], ["S", "8f", 0.2325, 0.3621, 0.7343], ["S", "8f", 0.233, 0.0707, 0.5667]], "relaxed_in": "r²SCAN+rVV10", "starting_structure": "a measured one from the Crystallography Open Database"}, "values": {"host_band_gap_eV": 3.06, "stable_charges": [1, 0, -1], "transition_levels": [{"charges": "+1/0", "above_valence_band_eV": 0.78, "below_conduction_band_eV": 2.28}, {"charges": "0/-1", "above_valence_band_eV": 1.8, "below_conduction_band_eV": 1.26}]}, "ground_state": {"method": "r²SCAN+rVV10", "program": "our DFT code", "energy_above_hull_meV_per_atom": 0, "magnetic_order": "none"}, "notes_on_the_results": {"notes": ["Charges from +1 to −1 were calculated, in a supercell of 48 atoms whose images lie 11.0 Å apart. There, at one mean-value k-point, away from Γ, VASP relaxed twelve defect structures with PBEsol, and then, with r²SCAN+rVV10, the best at each charge that the defect held. A relaxation stops, often at its first step in the second functional, once it is predicted to gain under 4 meV more in the first or 8 meV in the second, and that gain is counted. One that runs out of steps may have up to 50 meV left. The size correction (after Kumagai and Oba) uses a static permittivity of 6.1 to 8.3 by axis. Of three sites it is on the one that is lowest at a charge of −1, by 0.13 and 1.46 eV in PBEsol. Its other charges were started only there, and on another site its levels may differ. Of the seven sites that S has, only three were calculated.", "VASP then ran HSE06 on three of the defect's structures and on the perfect cell, with the atoms held. Those are the states that were stable in r²SCAN or might become so, and the hybrid hasn't tested any other charge. The valence-band top is the perfect cell's highest level, moved by r²SCAN's step from its k-point to the true top, and the gap of 3.1 eV is HSE06's by our DFT code.", "As the Fermi level rises through the gap, the defect's charge goes from +1 to 0, then −1. (+1/0) lies 0.78 eV above the valence-band top and 2.28 eV below the conduction-band bottom. (0/−1) lies 1.80 eV above the valence-band top and 1.26 eV below the conduction-band bottom.", "Counting from the valence-band top, the study from r²SCAN+rVV10's energies, in the same gap, has (+1/0) at 0.67 eV; (0/−1) at 1.80 eV.", "At a charge of −1, it has 1 S at 2.23 Å and 1 P at 2.25 Å, where S had 1 S at 2.06 Å and 1 P at 2.14 Å. At a charge of 0, with one unpaired electron and 62% of the atoms' spin on one As, it has 1 S at 2.17 Å and 1 P at 2.32 Å, where S had 1 S at 2.06 Å and 1 P at 2.14 Å. At a charge of +1, it has 2 S at 2.13 to 2.43 Å and 1 P at 2.29 Å, where S had 1 S at 2.06 Å and 1 P at 2.14 Å, and lies 0.9 Å off the site.", "HSE06 often makes so wide a gap too narrow, by a few tenths of an eV or, in the widest, by over 2 eV, so levels may lie further from one edge or both than is given, and one just inside the true gap may be missed."], "on_the_method": {"known_error": "Only two deep acceptors' levels were checked, which were 0.06 and 0.13 eV deeper than measured."}}, "run_times": {"this_property": ["Our DFT code, r²SCAN single point, 2 runs (48 atoms): 12 s (15 k-points) and 24 s (30 k-points) on 16 vCPUs (AMD EPYC).", "Our DFT code, r²SCAN single point with band energies, 4 runs (48 atoms): from 16 s (15 k-points, bands at 6 k-points) to 37 s (18 k-points, bands at 4 k-points) on 16 vCPUs, summing to 1.8 min.", "Our DFT code, HSE06 single point with band energies (48 atoms, 4 k-points, bands at 1 k-point): 5.2 min on 32 vCPUs (Intel Xeon).", "Our DFT code, r²SCAN DFPT Γ-point phonons, permittivity and Born charges with their ground state (48 atoms, 15 k-points, further k-points of its own for the field's response): 9.5 min on 16 vCPUs (Intel Xeon).", "pydefect, finite-size charge corrections, 13 runs: 2 to 3 s each on 4 vCPUs, summing to 33 s.", "Its runs, timed or not, include those on the perfect crystal, and the semilocal search for the defect's structures."]}}